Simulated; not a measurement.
{"formula": "Nd2CoMnO6", "space_group": "P2_1/c", "property": "effective masses", "method": {"name": "r²SCAN+U without spin–orbit coupling or phonons, as the bare bands' conductivity masses, averaged over each edge's carriers at 300 K", "program": "Our DFT code and BoltzTraP2 26.3.1", "known_error": "We have no test on magnets, whose masses depend strongly on the functional and the U."}, "notes": ["A carrier's mass is the harmonic mean over directions.", "The distance to the next band is the least at one k-point, among the states within 0.1 eV of the edge.", "A density-of-states mass is that of one band with both spins which would hold as many carriers.", "Real 4f levels, which are left out, can lie within the gap, and then take the place of a band edge.", "The moments are held in their order, which a real crystal may have lost at 300 K. Another order, even of nearly the same energy, can halve or double a heavy mass.", "These masses can depend strongly on the U, and with the same U two codes differed by a quarter in one of our tests. Real carriers in such a crystal may hop as small polarons, which are left out.", "Coordinates of k are in the reciprocal axes of the conventional cell.", "The remaining notes are on the crystal's structure and ground state.", "Nd is calculated as trivalent, with its 4f electrons held in the core, so their moment and levels are left out. Its PAW file is pslibrary's, regenerated with an added f projector that was set by agreement with VASP.", "In our tests on oxides, the gap in r²SCAN with a U missed measured ones by 0.5 eV on average, and was about as often too wide as too narrow.", "r²SCAN+U can choose the wrong magnetic order, or give one to a crystal that really has none."], "caution": "Some of these results are doubtful; see the notes after them.", "values": {"electron_mass_mₑ": 1.7, "electron_masses_by_direction_mₑ": {"at 2° from the normal to the ab plane": 1.4, "along b": 1.6, "at 2° from a": 2.3}, "electron_density_of_states_mass_mₑ": 2.2, "effective_density_of_conduction_states_at_300_K_per_cm3": 8.1e+19, "conduction_bottom_at": "zone-boundary point k = (0.5, 0.5, −0.5)", "distance_to_the_next_conduction_band_of_its_spin_eV": 0.0, "distance_to_the_conduction_bottom_of_the_other_spin_eV": 0.9, "hole_mass_mₑ": 1.9, "hole_masses_by_direction_mₑ": {"at 10° from the normal to the ab plane": 1.6, "along b": 2.0, "at 10° from a": 2.1}, "hole_density_of_states_mass_mₑ": 2.6, "effective_density_of_valence_states_at_300_K_per_cm3": 1e+20, "valence_top_at": "zone-boundary point k = (0.5, 0, 0)", "distance_to_the_next_valence_band_of_its_spin_eV": 0.0, "distance_to_the_valence_top_of_the_other_spin_eV": 0.04}, "structure": {"cell": {"a": 5.423, "b": 5.555, "c": 9.41, "beta": 125.07}, "sites": [["Nd", "4e", 0.2616, 0.0514, 0.7498], ["Co", "2a", 0, 0, 0], ["Mn", "2d", 0.5, 0, 0.5], ["O", "4e", 0.1773, 0.0195, 0.2594], ["O", "4e", 0.2617, 0.7007, 0.0423], ["O", "4e", 0.3471, 0.2198, 0.0451]], "relaxed_in": "r²SCAN+U (U = 2.3 eV on Co and 1.7 eV on Mn)", "starting_structure": "a calculated one from the Materials Project"}, "ground_state": {"method": "r²SCAN+U", "program": "our DFT code", "energy_above_hull_meV_per_atom": 0, "magnetic_order_without_4f_moments": "ferromagnetic"}, "notes_on_the_results": {"notes": ["Two bands of one spin meet at the conduction bottom.", "HSE06 puts the valence top at Γ, so the holes' masses may differ from these."]}, "run_times": {"this_property": ["Our DFT code, r²SCAN+U single point with band energies, 6 runs (20 atoms, 200 k-points, spin-polarised): from 27 s (bands at 74 k-points) to 61 s (bands at 257 k-points) on 16 vCPUs (AMD EPYC), summing to 4.6 min.", "BoltzTraP2, band interpolation and Boltzmann transport (20 atoms, 12 bands, 635 irreducible k-points): 31 s on 4 vCPUs (Intel Xeon).", "Together these used 75 vCPU-minutes."]}}